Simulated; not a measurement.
{"formula": "Sr3Pt4Al4", "space_group": "I-43m", "property": "surface energy and work function", "of": {"face": "(2 1 1)", "terminations": ["2 Al, with Sr2Al at 0.77 Å beneath it as cut", "SrPtAl, with Pt at 0.79 Å beneath it as cut"]}, "method": {"name": "r²SCAN on a slab", "program": "dft", "known_error": "In our r²SCAN tests, work functions were 0.2 eV too low on average and up to 0.7 (37 faces of 16 crystals), and five elements' mean surface energies within 21% of measurement; compounds' are untested."}, "notes": ["The surface stress is rough: in our test on one face of a metal, it went from 0.8 to 1.9 N/m with the mesh and the thickness.", "The cut breaks 15.9 Sr–Pt (3.22 to 3.76 Å), 7.9 Pt–Al (2.50 to 2.57 Å), 7.9 Sr–Al (3.25 Å), 5.3 Al–Al (2.83 Å) and 5.3 Sr–Sr (3.93 Å) bonds per nm², for the two new faces together.", "The slab's two sides differ, so its energy and stress are their means, and any pair of numbers is in the order of the terminations.", "The slab is bare and stoichiometric. A learned potential (PET-OMat) chose its cut and starting positions, from which r²SCAN relaxed it, with its middle held. A reconstruction may have been missed, and no other thickness was tried.", "The values leave out spin–orbit coupling."], "structure": {"cell": {"a": 7.854}, "sites": [["Sr", "6b", 0, 0.5, 0.5], ["Pt", "8c", 0.1884, 0.1884, 0.1884], ["Al", "8c", 0.3724, 0.3724, 0.3724]], "relaxed_in": "r²SCAN", "starting_structure": "a calculated one from the Alexandria database", "slab": {"atoms": 44, "thickness_A": 12.8, "surface_cell": {"a": 6.8, "b": 11.11, "gamma": 90.0}}}, "values": {"mean_surface_energy_J_per_m2": 1.14, "work_function_eV": [3.51, 3.1], "mean_tensile_surface_stress_averaged_over_directions_N_per_m": 0.4, "outer_atoms_move_out_from_slab_middle_A": [{"Al": -0.19}, {"Al": -0.11, "Sr": -0.03, "Pt": -0.74}]}, "ground_state": {"method": "r²SCAN", "program": "dft", "energy_above_hull_meV_per_atom": 21, "magnetic_order": "none"}, "notes_on_the_results": {"notes": ["Another cut of this face gives 1.15 J/m², as the mean of its two sides."]}, "run_times": {"this_property": ["The learned potential PET-OMat, first guess at the structure, which DFT may not use (11 atoms): 9 s on 4 vCPUs (Intel Xeon).", "The learned potential PET-OMat, screening and relaxations of candidate slabs, 3 runs (at most 112 atoms): from 2.0 min (1 face) to 4.0 min (8 faces) on 16 vCPUs (AMD EPYC), summing to 8.2 min.", "r²SCAN relaxation in a fixed cell, 5 runs (cell with vacuum): from 19 s (33 atoms, 25 k-points, 4 steps) to 69 s (44 atoms, 24 k-points, 5 steps) on 16 vCPUs, summing to 3.9 min.", "r²SCAN single point, 7 runs: from 22 s (22 atoms, 64 k-points, cell with vacuum) to 78 s (22 atoms, 420 k-points) on 16 vCPUs, summing to 6.2 min.", "r²SCAN single point, 2 runs (11 atoms): 2.5 min (768 k-points) and 4.0 min (833 k-points) on 4 vCPUs (Intel Xeon).", "Together these used 5.3 vCPU-hours.", "These runs were for 5 cuts of its faces together."]}}